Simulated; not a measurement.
{"formula": "Cs2La2Te3S", "space_group": "P3m1", "property": "band gap", "method": {"name": "HSE06, without phonons or spin–orbit coupling, but for the values that name the coupling", "program": "dft", "known_error": "In our tests on 150 semiconductors to which it gave 1 to 4 eV, HSE06 missed the measured gap by 0.3 eV on average, and was up to about 1 eV too narrow in ionic ones."}, "notes": ["The change that spin–orbit coupling makes to the gap is from HSE06 made self-consistent with it.", "In our tests on 16 gaps under 4 eV, HSE06 with the coupling was 0.2 eV narrower than measured on average, and it can be 1 eV narrower in an ionic crystal."], "structure": {"cell": {"a": 4.597, "c": 17.371}, "sites": [["Cs", "1a", 0, 0, 0], ["Cs", "1b", "1/3", "2/3", 0.4794], ["La", "1c", "2/3", "1/3", 0.219], ["La", "1c", "2/3", "1/3", 0.7403], ["Te", "1a", 0, 0, 0.3255], ["Te", "1a", 0, 0, 0.6357], ["Te", "1b", "1/3", "2/3", 0.8459], ["S", "1b", "1/3", "2/3", 0.1413]], "relaxed_in": "r²SCAN+rVV10", "starting_structure": "a calculated one from the Open Quantum Materials Database"}, "values": {"band_gap_eV": 2.13, "gap_type": "indirect", "valence_top_at": "Γ", "conduction_bottom_at": "M", "least_direct_gap_eV": 2.64, "least_direct_gap_at": "M", "band_gap_with_spin_orbit_eV": 1.84, "least_direct_gap_with_spin_orbit_eV": 2.48}, "ground_state": {"method": "r²SCAN+rVV10", "program": "dft", "energy_above_hull_meV_per_atom": 21, "band_gap_eV": 1.83, "band_gap_with_spin_orbit_eV": 1.57, "magnetic_order": "none"}, "run_times": {"this_property": ["HSE06 single point with band energies (8 atoms, 36 k-points, bands at 2 k-points): 26 s on 16 vCPUs (Intel Xeon).", "HSE06 single point (8 atoms, 16 k-points): 14 s on 16 vCPUs (Intel Xeon).", "HSE06+SOC single point (8 atoms, 16 k-points): 56 s on 16 vCPUs (Intel Xeon).", "Together these used 26 vCPU-minutes."]}}